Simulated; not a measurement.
{"formula": "Ce3CuSiS7", "space_group": "P6_3", "property": "a calculation that gave no result", "of": {"calculation": "harmonic phonons", "settings": {"functional": "r2SCAN", "listed": true}}, "method": {"name": "harmonic phonons, for the crystal as relaxed in r²SCAN", "program": "dft"}, "notes": ["The remaining notes are on the crystal's structure and ground state.", "r²SCAN leaves the 4f electron of trivalent Ce at the Fermi level, which can make an insulator a metal. A partly filled 4f shell has several states in r²SCAN, and a calculation can end in one that is up to 0.1 eV per atom above the lowest.", "r²SCAN can choose the wrong magnetic order, or give one to a crystal that really has none."], "caution": "The crystal's structure or ground state is in some doubt; see the notes after the results.", "structure": {"cell": {"a": 10.251, "c": 5.823}, "sites": [["Ce", "6c", 0.1257, 0.3571, 0], ["Cu", "2a", 0, 0, 0.4729], ["Si", "2b", "1/3", "2/3", 0.5864], ["S", "2b", "1/3", "2/3", 0.2248], ["S", "6c", 0.0865, 0.2483, 0.4834], ["S", "6c", 0.1137, 0.5879, 0.7256]], "relaxed_in": "r²SCAN", "starting_structure": "a calculated one from the Materials Project"}, "ground_state": {"method": "r²SCAN", "program": "dft", "energy_above_hull_meV_per_atom": 0, "magnetic_order": "ferromagnetic", "kind_of_order_is_decided_in_this_method": false}, "notes_on_the_results": {"notes": ["It was stopped before it finished.", "The remaining notes are on the crystal's structure and ground state.", "The magnetic order is undecided, since the runs disagree on how the lowest states rank.", "The magnetic order is in doubt, since the runs that ranked the orders may have filled the orbitals differently.", "Beside the open 4f shell of trivalent Ce, the gap in r²SCAN usually opens at the 4f levels, and one of this size was typically a third of HSE06's in our tests."]}, "run_times": {"this_calculation": ["r²SCAN single point (24 atoms, 128 k-points, spin-polarised): 22 min on 16 vCPUs (AMD EPYC).", "r²SCAN single point (24 atoms, 128 k-points, spin-polarised): 45 min on 32 vCPUs (AMD EPYC).", "r²SCAN single point, with its SCF unconverged, 193 runs (spin-polarised): from 15 min (24 atoms, 128 k-points) to 2.9 h (48 atoms, 64 k-points) on 16 vCPUs (AMD EPYC), summing to 318 h.", "PBEsol+U single point, 2 runs (24 atoms, 36 k-points, spin-polarised): 2.8 to 7.4 min each on 4 vCPUs (AMD EPYC).", "PBEsol+U search for the lowest filling of the orbitals (24 atoms, 12 k-points, spin-polarised, light settings): 2.1 min on 4 vCPUs (AMD EPYC).", "Together these used 5117 vCPU-hours."]}}